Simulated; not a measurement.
{"formula": "Ti3AuC", "space_group": "P2_1/m", "property": "plasma frequency and Fermi velocity", "method": {"name": "r²SCAN", "program": "The DFT code and BoltzTraP2 26.3.1", "known_error": "In our tests on 28 metals, its plasma frequencies missed the measured ones by 13% in the median and were mostly too high, most of all in the magnets Fe and FeSn, at 1.7 and 2.6 times the measured."}, "notes": ["BoltzTraP2 interpolated the bands from 2886 irreducible k-points. The sums over the Fermi surface are at 300 K, without spin–orbit coupling. The plasma frequency is Drude's, unscreened. All electrons are taken to have one mean free path λ, which isn't calculated. Correlations that make electrons heavier are left out."], "values": {"plasma_frequency_eV": 2.59, "rms_fermi_velocity_1e5_m_per_s": 2.47, "resistivity_times_mean_free_path_1e-16_ohm_m2": 19.9, "lowest_plasma_frequency_eV": 1.82, "highest_plasma_frequency_eV": 3.32, "resistivity_times_mean_free_path_along_best_axis_1e-16_ohm_m2": 12.7, "resistivity_times_mean_free_path_along_worst_axis_1e-16_ohm_m2": 37.0}, "structure": {"cell": {"a": 6.039, "b": 3.101, "c": 8.396, "beta": 110.95}, "sites": [["Ti", "2e", 0.0522, 0.25, 0.3754], ["Ti", "2e", 0.3046, 0.25, 0.9074], ["Ti", "2e", 0.5593, 0.25, 0.3354], ["Au", "2e", 0.8126, 0.25, 0.8634], ["C", "2e", 0.1955, 0.25, 0.6404]], "relaxed_in": "r²SCAN", "starting_structure": "a calculated one from the Alexandria database"}, "ground_state": {"method": "r²SCAN", "program": "dft", "energy_above_hull_meV_per_atom": 75, "magnetic_order": "none"}, "notes_on_the_results": {"notes": ["The plasma frequency is 3.32 eV along b, 2.41 at 16° from the normal to the ab plane and 1.82 at 16° from a, with a root mean square of 2.59. On their own k-mesh, these sums have 0.62 states per eV and atom at the Fermi level.", "The resistivity times λ is 12.7 × 10⁻¹⁶ Ω m² along b, 22.2 at 17° from the normal to the ab plane and 37.0 at 17° from a, with a harmonic mean of 19.9.", "The remaining notes are on the crystal's structure and ground state.", "The crystal lies 75 meV per atom above another structure of this formula, one from Alexandria in space group Pm-3m."]}, "run_times": {"this_property": ["r²SCAN single point with band energies, 8 runs (10 atoms, 330 k-points): from 15 s (bands at 140 k-points) to 52 s (bands at 1,443 k-points) on 16 vCPUs (Intel Xeon), summing to 4.2 min.", "BoltzTraP2, band interpolation and Boltzmann transport, 4 runs (10 atoms, 6 bands): from 2 s (140 irreducible k-points) to 49 s (2,886 irreducible k-points) on 4 vCPUs (AMD EPYC), summing to 58 s.", "Together these used 72 vCPU-minutes."]}}